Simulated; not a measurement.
{"film": "amorphous InGaZnO₄", "defect": "one added H", "method": "Plane-wave PAW DFT in VASP 6.6.1, with the potentials In_d, Ga_d_GW, Zn, O and H, at 450 eV, in a periodic amorphous cell of about 72 metal atoms, made self-consistent at the one k-point (¼, ¼, ¼). Each run begins with a rough one in PBEsol, which in a charged cell gives a BRMIX warning, as it starts from neutral atoms. Every run is a single point at a structure that r²SCAN relaxed in our DFT code, in a cell that a learned potential had quenched. A defect's structure is a minimum from a search about one site. It needn't be the lowest there, nor its charge the stable one. The cell has one defect for about 100 O, and a uniform background cancels any charge. Its O are matched to the perfect film's by the least movement, which also names any vacant site, and a distance from the defect is from the nearest of that site and its H. r²SCAN and LAK are meta-GGAs, and HSE06 is a screened hybrid. A quadrupole coupling, as NMR sees it, is C_Q = eQV_zz/h, where V_zz is the largest principal value in size of the electric field gradient at the nucleus, with the atoms at rest and no spin. η is that tensor's asymmetry, from 0 to 1, and near 1 the sign of C_Q means little. Q is 2.85783 for ²H, −25.58 for ¹⁷O, 772 for ¹¹⁵In, 107 for ⁷¹Ga and 122 for ⁶⁷Zn, in mb (Pyykkö, Mol. Phys. 116, 1328, 2018), the last good to 8%. The cores are frozen, so their polarisation is left out. The atoms described are any H, any hydroxyl's O, the nearest metal to any H on metal and, where electrons are trapped, the nearby metal or pair of metals whose spheres gain most s electrons in r²SCAN. Beside an H, those must also match the metals that hold the electrons in our DFT code. If that leaves no O or no metal, the most changed one is added, which is that within 4 Å whose 1s level the defect moves most, up or down. In, Ga and Zn count as bonded to O within 2.65, 2.35 and 2.5 Å, and to H within 2.45, 2.2 and 2.25, and H to O within 1.3.", "film's_making": "The film is modelled by 8 cubic, periodic and stoichiometric cells of 168 atoms, with no surface and no hydrogen of their own. A learned potential cooled each from a melt, at 10 K/ps from 1,900 to 700 K, at no pressure. r²SCAN relaxed the cells to zero pressure, though a cube keeps a shear stress of about 1 GPa, and aged them: it put a vacancy (neutral, and +2) or a proton at each O, or a hydride beside each metal atom, relaxed, undid that and relaxed again, and kept any form that was over 0.04 eV lower with no O–O or metal–metal bond. A wider search can still find lower ones. A sputtered or ALD film isn't made so, and its structure may differ.", "known_errors": "Against PySCF's r²SCAN with all electrons in 11 small molecules, the gradients at In, Ga and Zn were on average 10 to 12% too small with the usual potentials, and 2 to 4% with semicore ones, which free the next s and p shells. With either they were about 4% too small at O, and 3% too large at H. In four cells of amorphous InGaZnO₄, semicore potentials raised In's by 10%, Ga's by 9% and Zn's by 4%. No value here is corrected for that. In five defects' cells with the usual potentials, a cutoff of 600 eV or four k-points moved an element's in r²SCAN by under 1% on average. No larger cell was tried, and no second code has repeated a film.", "lab_check": "Against seven measured couplings of Zn, Ga and O in crystalline oxides and hydroxides, r²SCAN's median miss was 20%, which misses our bar of 15%, LAK's 20% and HSE06's 18%. r²SCAN's were 20 to 26% too small at three Ga, 43% at the one Zn, and up to 17% too large at three O. With semicore potentials, which we tried afterwards, its median miss was 18%. We found none at In or H, or in a film.", "series": "Quadrupole couplings: added H atoms in amorphous InGaZnO₄", "cell": {"name": "cell 1, site 97", "atoms_with_no_defect": "In24 Ga24 Zn24 O96", "side_Å": 12.93, "film's_density_g/cm³": 5.84}, "charge": "+1", "hydrogen_is": "a hydroxyl", "atoms_within_4_Å_of_the_defect_or_described_below,_by_their_numbers_in_this_cell,_xyz_in_Å": "H 168: 0.00 0.00 0.00; O 129: 0.14 -0.08 -0.96; O 137: 2.01 -0.22 0.92; Ga 40: 2.13 -0.42 -1.02; O 135: -0.83 1.81 1.63; Ga 30: -0.01 1.69 -2.05; Zn 57: -1.05 -1.23 -2.13; Ga 32: -2.32 1.49 0.60; O 74: 0.95 2.60 -0.74; O 97: -1.80 2.14 -1.12; O 147: -2.96 -0.11 1.10; Ga 45: 0.19 3.13 0.85; O 101: 2.34 1.00 -2.19; O 73: 1.79 -1.99 -2.10; O 105: -1.01 0.63 -3.26; O 104: -2.88 -0.62 -1.84; O 134: -0.74 -3.17 -1.47; In 17: 2.59 1.48 1.97; Ga 27: 1.09 -3.44 -1.23; O 133: 1.87 -3.31 0.46", "about_this_form": ["The film doesn't go back once this defect is undone, so its changes include a lasting rearrangement."], "nuclei": [{"nucleus": "²H of atom 168", "is": "a hydroxyl's H", "neighbours_(and_how_many_O_each_metal_has)": "nearest O at 0.970 and 2.23 Å; its O has Ga at 2.02 Å (5 O), Zn at 2.02 Å (5 O), Ga at 2.08 Å (5 O)", "C_Q_MHz": {"r²SCAN": 0.284, "LAK": 0.284, "HSE06": 0.286}, "η": {"r²SCAN": 0.01, "LAK": 0.01, "HSE06": 0.01}}, {"nucleus": "¹⁷O of atom 129", "is": "a hydroxyl's O", "neighbours_(and_how_many_O_each_metal_has)": "Ga at 2.02 Å (5 O), Zn at 2.02 Å (5 O), Ga at 2.08 Å (5 O); H at 0.970 Å", "from_the_defect_Å": 0.97, "in_the_perfect_film": "Ga at 1.80 Å (4 O), Ga at 1.88 Å (5 O), Zn at 1.92 Å (5 O)", "moved_from_there_Å": 0.27, "in_the_perfect_film_in_r²SCAN": {"C_Q_MHz": 3.73, "η": 0.19}, "C_Q_MHz": {"r²SCAN": -6.32, "LAK": -6.57, "HSE06": -6.34}, "η": {"r²SCAN": 0.1, "LAK": 0.08, "HSE06": 0.1}}, {"nucleus": "⁷¹Ga of atom 30", "is": "the most changed metal within 4 Å", "neighbours": "O at 1.86, 1.89, 1.94, 2.07 and 2.08 Å; nearest metal Ga at 3.05 Å", "from_the_defect_Å": 2.65, "in_the_perfect_film": "O at 1.88, 1.91, 1.93, 1.96 and 1.96 Å; nearest metal Ga at 3.03 Å", "moved_from_there_Å": 0.16, "in_the_perfect_film_in_r²SCAN": {"C_Q_MHz": 19.7, "η": 0.32}, "C_Q_MHz": {"r²SCAN": 30.4, "LAK": 30.7, "HSE06": 31.1}, "η": {"r²SCAN": 0.92, "LAK": 0.93, "HSE06": 0.94}}], "other_atoms_within_4_Å": {"columns": "the atom (and its neighbours), its distance from the defect in Å, C_Q in MHz in the perfect film in r²SCAN, the same here in r²SCAN, LAK and HSE06, and η here in r²SCAN", "rows": ["O 137 (In2Ga) 2.23 5.92 4.98 4.68 5.10 0.77", "Ga 40 (5 O, was 4 O) 2.40 12.8 -9.0 -9.1 -9.5 0.64", "O 135 (InGa2) 2.58 5.31 4.86 4.45 5.10 0.12", "Zn 57 (5 O) 2.67 18.3 -11.0 -11.3 -11.5 0.25", "Ga 32 (4 O) 2.82 24.6 21.7 21.6 22.5 0.60", "O 74 (Ga3) 2.86 5.37 5.33 5.02 5.53 0.15", "O 97 (InGa2Zn) 3.01 -3.00 -2.81 -2.76 -2.87 0.58", "O 147 (InGaZn) 3.16 5.08 5.22 4.76 5.42 0.67", "Ga 45 (4 O) 3.25 12.3 9.5 9.5 10.0 0.63", "O 101 (Ga2Zn, was Ga2Zn2) 3.36 -3.17 -2.57 -2.47 -2.69 0.53", "O 73 (InGa2) 3.40 4.55 5.16 4.94 5.31 0.23", "O 105 (In2GaZn) 3.47 4.84 4.09 3.95 4.19 0.93", "O 104 (In2Zn) 3.47 4.59 4.91 4.56 5.15 0.37", "O 134 (In2GaZn) 3.57 -3.18 -2.91 -2.80 -2.96 0.71", "In 17 (5 O) 3.58 -173 -212 -211 -224 0.56", "Ga 27 (4 O) 3.81 12.8 12.2 12.2 12.5 0.34", "O 133 (InGa2) 3.82 5.63 5.53 5.07 5.77 0.21"]}, "run_times": ["r²SCAN ground state, with core levels and field gradients, in VASP, 2 runs (168 to 169 atoms): 577 to 1,114 s each on 16 vCPUs (AMD EPYC).", "LAK ground state, with core levels and field gradients, in VASP (169 atoms): 597 s on 16 vCPUs (Intel Xeon).", "HSE06 ground state, with core levels and field gradients, in VASP (169 atoms): 3,777 s on 16 vCPUs (AMD EPYC)."]}